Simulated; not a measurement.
{"reaction": "SnCl3(OPh) → SnCl3 + OPh", "what": "Loss of OPh from trichloro(phenoxo)tin as a radical, in the gas", "ligands": {"OPh": "phenoxo"}, "about": "Each species is calculated as one uncharged molecule in vacuum, in its lowest form found, whatever its form in a real solid, liquid or vapour. Molecules are chosen to fill series, and some have never been made.", "series": ["Loss of OPh from MCl3(OPh) as a radical, in the gas", "Loss of X from SnCl3X as a radical, in the gas"], "method": {"program": "The DFT code, in Gaussian basis sets, with all electrons and scalar relativity (X2C).", "structures": "Shapes, conformers and spins were searched with the learned potential OrbMol-v2. The lowest few of each spin were then relaxed in PBE0-D3(BJ), which also gave the harmonic vibrations. That used x2c-TZVPPall on C and H, and the energies' basis on other atoms.", "energies": "Single points on those structures, each with a search for lower electronic states, in x2c-TZVPPall (quadruple zeta from K on) with added diffuse functions, and with no counterpoise correction. Open shells are unrestricted, and so is a singlet where that lowers it. Each species has the spin that is lowest in ωB97M-V, which is the main method. ωB97M(2) is a double hybrid.", "CCSD(T)": "On restricted Hartree–Fock orbitals, in x2c-TZVPPall, plus MP2's change on going to x2c-QZVPPall with added diffuse functions. Hf to Hg instead have cc-pwCVTZ-PP and cc-pwCVQZ-PP, with core potentials. The valence is correlated, with any shells just under it, and the rest is frozen. It isn't extrapolated to a complete basis.", "thermal_terms": "An ideal gas at 1 bar, of rigid rotors with PBE0-D3(BJ)'s unscaled harmonic vibrations. The entropy of modes under about 100 cm⁻¹ is damped by Grimme's formula. Only one conformer counts, so entropies and free energies of floppy molecules are rough. All the methods share these terms, and the spin–orbit shift.", "charges_and_bond_orders": "Intrinsic charges and spin populations come from the DFT code's own form of intrinsic atomic orbitals, and bond orders are Wiberg–Mayer indices in similar orbitals.", "spin_orbit_coupling": "Its shift is that of self-consistent two-component PBE0, in a triple-zeta basis with spin–orbit core potentials on heavy atoms. A light degenerate radical has its first-order lowering instead, and a free F, Cl or Br atom has its hydride's shift plus that lowering (an atom's from the DFT code's built-in PBE atom)."}, "check_against_measurements": "This reaction counts as unchecked, as the check had too few cases like it. On 36 measured main-group bond enthalpies (nearly all to H, halogens or alkyls, and none of them to Ga or In), ωB97M-V is off by a mean of 10 kJ/mol (3.1%), and passes the marks that were set beforehand.", "check_of_the_search": "Of 139 random reactions that were searched again, with 2.5 times the effort and other random starts, 0 of 263 species and 2 of 32 saddles came out over 4 kJ/mol lower. The largest fall in a barrier was 41 kJ/mol (13%). The reaction enthalpies moved by a mean of 0.1 kJ/mol (0.04%). That leaves out 1 whose repeat hadn't ended.", "products_less_reactants": {"enthalpy_at_298_K_kJ_per_mol": {"ωB97M-V": 229.2, "PBE0-D3(BJ)": 214.7, "r²SCAN-D4": 206.6, "ωB97M(2)": 242.5, "CCSD(T)": 239.5}, "agreement": "The 5 values agree on its sign. They span 36 kJ/mol, or 16% of ωB97M-V's.", "its_parts_kJ_per_mol": {"ωB97M-V electronic energy": 238.6, "spin–orbit shift": -0.2, "PBE0-D3(BJ) zero-point energy": -8.7, "heating to 298 K": -0.4}, "PBE0-D3(BJ)_entropy_at_298_K_J_per_mol_K": 172, "ωB97M-V_Gibbs_energy_at_1_bar_kJ_per_mol": {"298 K": 178, "500 K": 140, "700 K": 103}, "D3(BJ)_dispersion's_part_of_PBE0's_value_kJ_per_mol": 14.6}, "the_broken_bond_in_PBE0-D3(BJ)": {"ligand": "OPh", "distances_Å": {"Sn–O": 1.947}, "bond_order": 0.7, "relaxed_force_constant_N_per_m": 322, "ligand's_intrinsic_charge_e": -0.45, "ligand's_Bader_charge_e": -0.59, "electronic_energy_to_part_the_unrelaxed_fragments_kJ_per_mol": 260, "their_relaxation_afterwards_kJ_per_mol": {"the rest": -6, "the ligand": -32}}, "ceilings_on_the_rate": {"method": "A rough ceiling, as no path was searched: the equilibrium constant, times the rate at which the two products would rejoin if every collision of hard spheres 5 Å across did so, and at most kT/h. A barrier to rejoining, a change of spin or the need to line up makes the real rate lower, perhaps by powers of ten. It's the forward rate alone, in the high-pressure limit, so a small molecule at a reactor's pressure can be far slower, and a surface far faster. The rates aren't checked against measurements, and an error of 10 kJ/mol changes one 8-fold at 300 °C. The methods share their entropies, whose error can be tenfold too, and isn't in the spread.", "200 °C": {"log10_of_the_rate_per_s": {"ωB97M-V": -6.4, "PBE0-D3(BJ)": -4.8, "r²SCAN-D4": -3.9, "ωB97M(2)": -7.8, "CCSD(T)": -7.5}, "spread_across_methods_in_powers_of_ten": 4.0, "in_ωB97M-V": {"set_by": "the products' parting", "ΔH_kJ_per_mol": 227, "log10_of_the_prefactor_of_exp(−ΔH/RT)_per_s": 18.7}}, "300 °C": {"log10_of_the_rate_per_s": {"ωB97M-V": -1.9, "PBE0-D3(BJ)": -0.6, "r²SCAN-D4": 0.2, "ωB97M(2)": -3.1, "CCSD(T)": -2.8}, "spread_across_methods_in_powers_of_ten": 3.3, "in_ωB97M-V": {"set_by": "the products' parting", "ΔH_kJ_per_mol": 226, "log10_of_the_prefactor_of_exp(−ΔH/RT)_per_s": 18.7}}, "400 °C": {"log10_of_the_rate_per_s": {"ωB97M-V": 1.2, "PBE0-D3(BJ)": 2.4, "r²SCAN-D4": 3.0, "ωB97M(2)": 0.2, "CCSD(T)": 0.4}, "spread_across_methods_in_powers_of_ten": 2.8, "in_ωB97M-V": {"set_by": "the products' parting", "ΔH_kJ_per_mol": 225, "log10_of_the_prefactor_of_exp(−ΔH/RT)_per_s": 18.7}}}, "species": [{"species": "SnCl3(OPh)", "name": "trichloro(phenoxo)tin", "formula": "C6H5Cl3OSn", "spin": "singlet", "starts_relaxed": {"by the learned potential": 24, "by DFT, until clearly higher": 3}, "in_PBE0-D3(BJ)": {"bonds_to_the_centre": [{"ligand": "Cl", "count": 3, "distances_Å": {"Sn–Cl": 2.294}, "bond_order": 0.85, "relaxed_force_constant_N_per_m": 244, "ligand's_intrinsic_charge_e": -0.34}, {"ligand": "OPh", "count": 1, "distances_Å": {"Sn–O": 1.947}, "bond_order": 0.7, "relaxed_force_constant_N_per_m": 322, "ligand's_intrinsic_charge_e": -0.45}], "angles_degrees": {"Cl–Sn–Cl": [109, 110, 111], "Cl–Sn–O": [106, 110]}, "centre's_charge_e": {"intrinsic": 1.45, "Bader": 2.18}, "dipole_moment_D": 1.18, "highest_filled_level_eV": -7.09, "orbital_gap_eV": 4.18, "zero_point_energy_kJ_per_mol": 258.3, "entropy_at_298_K_J_per_mol_K": 485, "strongest_harmonic_infrared_bands_[cm⁻¹,km/mol]": [[402, 132], [867, 79], [1259, 211], [1531, 108], [1659, 57]], "atoms_Å": "Sn 0.000 0.000 0.000; Cl 0.027 1.297 1.892; Cl 1.126 1.004 -1.717; Cl 0.927 -2.047 0.468; C -3.677 0.313 0.800; C -4.699 -0.103 1.638; C -4.857 -1.448 1.941; C -3.987 -2.380 1.395; C -2.965 -1.977 0.551; C -2.812 -0.628 0.255; O -1.835 -0.216 -0.614; H -3.540 1.359 0.556; H -5.374 0.632 2.060; H -5.654 -1.767 2.599; H -4.105 -3.432 1.624; H -2.284 -2.697 0.113"}}, {"species": "SnCl3", "name": "tin trichloride", "formula": "Cl3Sn", "spin": "doublet", "⟨S²⟩_in_ωB97M-V": 0.755, "starts_relaxed": {"by the learned potential": 16, "by DFT, until clearly higher": 3}, "in_PBE0-D3(BJ)": {"bonds_to_the_centre": [{"ligand": "Cl", "count": 3, "distances_Å": {"Sn–Cl": 2.331}, "bond_order": 0.89, "relaxed_force_constant_N_per_m": 207, "ligand's_intrinsic_charge_e": -0.33}], "angles_degrees": {"Cl–Sn–Cl": [108]}, "centre's_charge_e": {"intrinsic": 1.0, "Bader": 1.58}, "centre's_intrinsic_spin_population": 0.59, "dipole_moment_D": 1.97, "highest_filled_level_eV": -7.72, "orbital_gap_eV": 2.65, "zero_point_energy_kJ_per_mol": 8.3, "entropy_at_298_K_J_per_mol_K": 348, "strongest_harmonic_infrared_bands_[cm⁻¹,km/mol]": [[118, 6], [345, 10], [366, 146]], "atoms_Å": "Sn 0.000 0.000 0.000; Cl -1.473 1.237 1.317; Cl 0.089 1.012 -2.099; Cl 2.119 0.175 0.958"}}, {"species": "OPh", "name": "phenoxyl radical", "formula": "C6H5O", "smiles": "[O]c1ccccc1", "spin": "doublet", "⟨S²⟩_in_ωB97M-V": 0.799}], "run_times": ["search over shapes, conformers and spins, with the learned potential OrbMol-v2, 3 runs (4 to 16 atoms): 22 to 99 s each on 4 vCPUs (AMD EPYC).", "PBE0-D3(BJ) relaxations and vibrations, in the DFT code (16 atoms): 734 s on 8 vCPUs (AMD EPYC).", "single points in four functionals, with PBE0's charges and bond orders, in the DFT code (16 atoms): 211 s on 8 vCPUs (AMD EPYC).", "PBE0-D3(BJ) relaxations and vibrations, in the DFT code, 2 runs (4 to 12 atoms): 124 to 277 s each on 4 vCPUs (AMD EPYC).", "single points in four functionals, with PBE0's charges and bond orders, in the DFT code, 2 runs (4 to 12 atoms): 46 to 112 s each on 4 vCPUs (AMD EPYC).", "PBE0 single points without and with spin–orbit coupling, in the DFT code (16 atoms): 23 s on 8 vCPUs (AMD EPYC).", "CCSD(T) in a triple-zeta basis, and MP2 in a quadruple-zeta one, in the DFT code (16 atoms): 469 s on 32 vCPUs (AMD EPYC).", "PBE0 single points without and with spin–orbit coupling, in the DFT code, 2 runs (4 to 12 atoms): 41 to 43 s each on 4 vCPUs (AMD EPYC).", "CCSD(T) in a triple-zeta basis, and MP2 in a quadruple-zeta one, in the DFT code (4 atoms): 57 s on 8 vCPUs (AMD EPYC).", "CCSD(T) in a triple-zeta basis, and MP2 in a quadruple-zeta one, in the DFT code (12 atoms): 214 s on 16 vCPUs (AMD EPYC).", "PBE0-D3(BJ) single points of the two unrelaxed fragments, in the DFT code (12 atoms): 11 s on 8 vCPUs (AMD EPYC)."]}